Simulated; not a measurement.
{"formula": "TmNiSb", "space_group": "F-43m", "property": "Seebeck coefficient against doping and temperature", "of": {"carriers": "electrons"}, "method": {"name": "Boltzmann equation at a constant relaxation time, on r²SCAN's bands with spin–orbit coupling", "program": "VASP 6.6.1 and BoltzTraP2 26.3.1", "known_error": "In our tests on 18 doped crystals with gaps under 1 eV in r²SCAN, it missed 76 measured coefficients by 24 μV/K in the median, and nine in ten by under 100."}, "notes": ["The bands are VASP's, with its own PAW files, since our DFT code can't give spin–orbit coupling with the PAW files that we made to hold 4f in the core. So their gap without the coupling can differ from the ground state's.", "BoltzTraP2 interpolated the bands from 197 k-points that symmetry leaves distinct, and misses further points near the edges by about 2 meV.", "In an intermetallic compound of a transition metal, HSE06 can make the gap far too wide.", "The undoped values hang on the gap, and the coefficient above all on the assumption that electrons and holes have the same relaxation time. At 300 K they hold only for a perfect crystal, since a real one's defects can outnumber so few carriers.", "Each mass is that of one parabolic band with as many electrons and the same conductivity or Seebeck coefficient. Those are of the electrons alone, and count the undoped crystal's own among them.", "While one sign of carrier conducts, the coefficient depends on how the relaxation time changes with energy, and not on its length. The second set of values has scattering in proportion to the density of states, which in doped crystals missed measurements by more, nearly always falling short, and sometimes had the wrong sign.", "Doping only moves the Fermi level in the static crystal's bands, which is crude at 10²¹ per cm³. Phonon drag and polarons are left out, and whether the crystal can be so doped or so heated isn't calculated.", "The remaining notes are on the crystal's structure and ground state.", "Tm is calculated as trivalent, with its 4f electrons held in the core, so their moment and levels are left out. Its PAW file is pslibrary's, regenerated with an added f projector that was set by agreement with VASP.", "Tm's empty 4f level may really lie below the conduction band, and narrow the gap.", "The ground state's values with spin–orbit coupling are our DFT code's without it, plus the changes that VASP finds in r²SCAN, since our DFT code can't add it with our PAW files that hold 4f electrons in the core."], "caution": "Some of these results are doubtful; see the notes after them.", "values": {"net_doping_per_cm3": [1e+18, 1e+19, 1e+20, 1e+21], "seebeck_coefficient_microvolt_per_K": {"300 K": [-604, -411, -217, -60], "600 K": [11, -312, -288, -110], "900 K": [24, -40, -279, -146]}, "seebeck_coefficient_with_scattering_by_density_of_states_microvolt_per_K": {"300 K": [-552, -384, -192, -48], "600 K": [242, -50, -256, -90], "900 K": [167, 136, -170, -121]}, "conductivity_over_relaxation_time_1e18_per_ohm_m_s": {"300 K": [0.043, 0.43, 4.4, 46], "600 K": [0.45, 0.6, 4.5, 46], "900 K": [2.5, 2.5, 5.0, 46]}, "undoped_seebeck_coefficient_microvolt_per_K": {"300 K": 139, "600 K": 62, "900 K": 31}, "undoped_seebeck_coefficient_with_scattering_by_density_of_states_microvolt_per_K": {"300 K": 517, "600 K": 261, "900 K": 170}, "undoped_conductivity_over_relaxation_time_1e18_per_ohm_m_s": {"300 K": 0.0053, "600 K": 0.46, "900 K": 2.5}, "undoped_carriers_of_each_sign_per_cm3": {"300 K": 4.5e+16, "600 K": 3.9e+18, "900 K": 2.2e+19}, "fermi_level_above_the_conduction_band_bottom_eV": {"300 K": [-0.12, -0.06, 0.01, 0.15], "600 K": [-0.21, -0.16, -0.05, 0.15], "900 K": [-0.23, -0.22, -0.11, 0.13]}, "conductivity_mass_in_electron_masses": {"300 K": [0.65, 0.65, 0.64, 0.62], "600 K": [0.63, 0.63, 0.63, 0.62], "900 K": [0.63, 0.63, 0.62, 0.62]}, "seebeck_mass_in_electron_masses": {"300 K": [2.5, 2.5, 2.4, 2.1], "600 K": [2.2, 2.2, 2.2, 2.0], "900 K": [2.1, 2.1, 2.1, 2.0]}, "highest_power_factor_over_relaxation_time_1e10_W_per_m_K2_s": {"300 K": 23, "600 K": 57, "900 K": 97}, "doping_at_that_power_factor_per_cm3": {"300 K": 2e+20, "600 K": 6e+20, "900 K": 1e+21}, "seebeck_coefficient_at_that_power_factor_microvolt_per_K": {"300 K": -147, "600 K": -144, "900 K": -146}, "gap_of_these_bands_eV": 0.36}, "structure": {"cell": {"a": 6.247}, "sites": [["Tm", "4a", 0, 0, 0], ["Ni", "4c", 0.25, 0.25, 0.25], ["Sb", "4b", 0.5, 0.5, 0.5]], "relaxed_in": "r²SCAN", "starting_structure": "a measured one from the Crystallography Open Database"}, "ground_state": {"method": "r²SCAN", "program": "our DFT code", "energy_above_hull_meV_per_atom": 0, "magnetic_order_without_4f_moments": "none"}, "notes_on_the_results": {"notes": ["The undoped crystal's own electrons and holes change the coefficient by 10 μV/K or more up to 10¹⁹ per cm³ at 600 K and up to 10²⁰ at 900 K, and the second set's often at heavier doping and lower temperature too. Those values, of which some even have their sign reversed, hang on the gap, and on giving electrons and holes the same relaxation time. In our DFT code and without spin–orbit coupling, HSE06 gives these bands a gap of 0.41 eV.", "The bands have a gap of 0.36 eV, against a gap of 0.37 eV without spin–orbit coupling. The 4f electrons of Tm are held in the core. That leaves out their moments, which would scatter the carriers, and their levels, which may lie in the gap and trap them.", "Within 0.3 eV of their bottom, the conduction bands have minima at X (3 valleys). Valleys with a barrier of under 15 meV between them count as one.", "The highest power factor is sought among the dopings of 10¹⁷ to 10²¹ per cm³ that give the coefficient the carriers' own sign, and leave the Fermi level within 0.5 eV of the gap. At 900 K it is still rising at one of those limits.", "The remaining notes are on the crystal's structure and ground state.", "Without spin–orbit coupling, a narrow gap in r²SCAN of a compound of Sb, Te, Hg or Tl can be too wide as well as too narrow."]}, "run_times": {"this_property": ["VASP, r²SCAN single point, 2 runs (3 atoms): 20 s (4×4×4 k-mesh, light settings) and 37 s (7×7×7 k-mesh) on 4 vCPUs (AMD EPYC).", "VASP, r²SCAN single point with band energies (3 atoms, 7×7×7 k-mesh, bands at 124 k-points): 1.8 min on 4 vCPUs (AMD EPYC).", "VASP, r²SCAN+SOC single point with band energies, 4 runs (3 atoms, 7×7×7 k-mesh): from 8.8 min (bands at 15 k-points) to 15 min (bands at 95 k-points) on 4 vCPUs, summing to 50 min.", "BoltzTraP2, band interpolation and Boltzmann transport (3 atoms, 10 bands, 197 irreducible k-points): 23 s on 4 vCPUs (AMD EPYC).", "BoltzTraP2, band interpolation and search for valleys (3 atoms, 10 bands, 197 irreducible k-points): 30 s on 4 vCPUs (AMD EPYC).", "Together these used 3.6 vCPU-hours."]}}